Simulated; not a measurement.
{"fragment": "Ni(PF3)", "formula": "NiPF3", "face": "NiSi₂(111)", "about": "Part of a network of reactions for the thermal atomic layer deposition of NiSi2 on itself. The slab was cut from the crystal at rev-vdW-DF2's lattice (a = 5.437 Å), and is 10.9 Å thick, with its lowest 50% of atoms held and Si outermost. In rev-vdW-DF2 it had the lowest surface energy of 18 endings of 9 low-index faces that aren't polar, each in its smallest cell, at chemical potentials midway between those of the film's equilibria with its two neighbouring solids. In rev-vdW-DF2's tests of this slab with Cl, CO and an adatom, a finer k-mesh than the energies' moved an energy of adsorption by up to 0.02 eV (2.5%), a wider cell (where the site was the same) by 0.009 eV (1.1%), and more held layers by 0.01 eV (1.2%), where the percentages are of those energies' mean size.", "method": "Plane-wave PAW DFT. rev-vdW-DF2 made the structures and vibrations, from starts that learned potentials proposed, and r²SCAN+rVV10, optB88-vdW and RPBE are single points on those structures. optB88-vdW is close kin to rev-vdW-DF2, so their agreement shows little, and RPBE has no dispersion, so it binds large fragments too weakly. A star marks what is adsorbed. Each fragment is alone in its cell on a clean face, where a film that grows is crowded and rough. Energies are electronic, with no zero-point energy unless they say so. The slab is Ni36Si72, with its lowest 54 atoms held, in a cell of 1.15 nm² by 27.5 Å, with a dipole correction. Its k-mesh is 2×2 shifted for structures and 3×3 shifted for energies, which are extrapolated from a Gaussian smearing of 0.2 eV. Each energy had a search for lower electronic states. rev-vdW-DF2's also tested for a magnet, and the other methods have spin only where it found one. Free molecules and solids were relaxed in rev-vdW-DF2 too, in cells and meshes of their own, and each method has one cutoff for them and the slab. Atoms count as bonded within 1.22 times the sum of their covalent radii plus 0.1 Å, and hollows of different stacking aren't told apart. Wavenumbers are with the slab held still, so by the reduced mass the stretch of a bond to one of its atoms is too low, by up to about half where that atom is much the lighter.", "search": "The learned potential PET-MAD relaxed 112 starts, which were made by docking it at random sites. It then tried 96 changes to the lowest. Another learned potential relaxed 144 more starts. DFT relaxed 4 of the proposed structures.", "known_errors": ["Against 9 binding energies of H, O and small molecules on Ru, Rh and Ir, derived from measurements, the mean absolute error was 0.33 eV (29% of the mean size) in rev-vdW-DF2, 0.49 (43%) in r²SCAN+rVV10, 0.33 (29%) in optB88-vdW and 0.29 (25%) in RPBE. In rev-vdW-DF2, all of them were too strong. RPBE's error is mostly that of NH₃ and two alkanes, which it binds too weakly or not at all. In rev-vdW-DF2, 7 differences between them of over 0.2 eV (0.61 on average) were 25% off, and 100% had the right sign. So rev-vdW-DF2 missed our pass mark (0.2 eV and 25%, with differences under 50% off and 85% right in sign). Trends between faces are barely tested. No measured case had a halogen, a precursor or a large ligand, or was on Mo or a compound.", "In all 26 whole reactions that were checked against tabulated enthalpies (of metal halides, carbonyls and RuO₄), all four methods put the way from the gaseous precursor to the film too far uphill, by a mean 1.6 to 1.9 eV a molecule (47% to 57% of the mean size). Their spread doesn't show this error, and how it's shared among the steps is unknown.", "A random 75 early fragments were searched again, about three times as hard and from another seed. In rev-vdW-DF2 that found a state over 0.1 eV lower (3% of a mean formation energy) in 6 of them, by at most 0.8 eV. The larger ones among them had had about 50 to 65 starts on PET-MAD, where later ones have 112."], "first_starts_that_became_something_else_on_PET-MAD": {"Ni(PF2)* + F*": 33, "Ni(PF)* + 2 F*": 2}, "formation_energy_eV": {"reaction": "Ni(solid) + 3 HF(g) + PH3(g) → Ni(PF3)* + 3 H2(g)", "rev-vdW-DF2": -3.04, "r²SCAN+rVV10": -3.32, "optB88-vdW": -3.13, "RPBE": -2.36, "range": "0.96 eV, 32% of their mean size (0.28 eV without RPBE)", "signs": "agree"}, "in_rev-vdW-DF2": {"bonded": "Ni to 3 Ni and 4 Si", "bonds_to_the_slab_Å": {"Ni1–Si(s)": [2.31, 2.35, 2.35, 2.35], "Ni1–Ni(s)": [2.64, 2.64, 2.64]}, "own_bonds_Å": {"Ni1–P3": 2.09, "F2–P3": 1.58, "P3–F4": 1.58, "P3–F5": 1.58}, "bader_charge_e": -0.21, "bader_charges_e": {"Ni1": -0.2, "F2": -0.79, "P3": 2.37, "F4": -0.79, "F5": -0.79}, "work_function_eV": {"clean": 4.74, "with_it": 4.89}, "d_band_centre_of_the_bonded_atoms_when_clean_eV": -2.67, "largest_move_of_a_slab_atom_Å": 0.16, "wavenumbers_cm-1": "25 28 29 116 147 148 211 212 303 345 345 487 822 827 827", "structure_Å": "Ni1 0.00 0.00 0.71; F2 -1.20 -0.67 3.57; P3 0.00 0.00 2.80; F4 0.02 1.38 3.57; F5 1.18 -0.70 3.57; Si(s) 0.00 0.00 -1.60; Ni(s) -1.91 -1.10 -0.74; Ni(s) 1.91 -1.10 -0.75; Ni(s) 0.00 2.20 -0.75; Si(s) 0.00 -2.25 0.04; Si(s) -1.95 1.13 0.05; Si(s) 1.95 1.12 0.04"}, "run_times": ["a search for a fragment's poses with the learned potential PET-MAD (113 atoms): 965 s on 16 vCPUs (AMD EPYC).", "relaxations with a learned potential, and not DFT (113 atoms): 30 s on one shared H100.", "rev-vdW-DF2 relaxation of a slab, 5 runs (108 to 113 atoms): 33 to 382 s each on 16 vCPUs (AMD EPYC, Intel Xeon).", "rev-vdW-DF2 single point on a slab, with a search for lower electronic states, 3 runs (108 to 113 atoms): 26 to 1,639 s each on 16 vCPUs (AMD EPYC, Intel Xeon).", "r²SCAN+rVV10 single point on a slab, with a search for lower electronic states, 2 runs (108 to 113 atoms): 128 to 189 s each on 16 vCPUs (AMD EPYC).", "optB88-vdW single point on a slab, with a search for lower electronic states, 2 runs (108 to 113 atoms): 47 to 66 s each on 16 vCPUs (AMD EPYC).", "RPBE single point on a slab, with a search for lower electronic states, 2 runs (108 to 113 atoms): 45 to 80 s each on 16 vCPUs (AMD EPYC).", "rev-vdW-DF2 force constants of an adsorbate by finite differences in the DFT code (113 atoms): 1,348 s on 16 vCPUs (Intel Xeon)."]}